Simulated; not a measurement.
{"material": "CuPd(110) on RuO₂(110) (rutile structure)", "family": "metal films on metallic oxides", "design": {"metal": "CuPd(110)", "substrate": "RuO2(110)"}, "interface": "CuPd(110) on RuO₂(110) (rutile structure)", "metal_structure": "caesium chloride", "model": "A clean film on a clean face, at 0 K. It is strained to a common cell with at least six of its atoms to a layer, and never to a smaller one or a multiple of that, even where the two lattices match, so it usually meets the face at many different sites. The work of adhesion is the work to part them, or twice the metal's surface energy if that is less. The contact angle follows from it by the Young–Dupré equation.", "method": "r²SCAN+rVV10 with PAW at 450 eV, in the DFT code. The learned potential PET-MAD searched for the face's reconstruction and the film's placing, and DFT relaxed the lowest that it found, with the ceramic's lower half held and the film's outer layers rigid. There is no dipole correction. Each material's crystal and surface energy, and an insulator's band edges, were calculated once beforehand, and aren't among this design's timed runs.", "check_against_measurements": {"summary": "No measurement of wetting was found for these crystals, so the values are unchecked. On insulating oxides and halides, the same method's changes were 0.73 J/m² off, against 0.84 for predicting none.", "properties": {}}, "warnings": ["The film is perfectly ordered, and none of its elements is let gather at a face. Its contact angle is only formal."], "caution": "Some of these results are doubtful; see the notes after them.", "work_of_adhesion_J_per_m2": 1.82, "work_to_part_J_per_m2": 1.82, "work_to_part_before_sides_relax_J_per_m2": 2.23, "work_to_part_by_PET_MAD_J_per_m2": 1.34, "given_back_as_sides_relax_J_per_m2": {"film": 0.1, "ceramic": 0.31}, "contact_angle_degrees": 94, "metal_surface_energy_J_per_m2": 1.95, "ceramic_surface_energy_mean_of_both_faces_J_per_m2": 1.71, "first_layer_above_highest_ceramic_atom_angstrom": 1.54, "first_layer_to_nearest_ceramic_atom": {"Cu–O": {"least_angstrom": 1.85, "mean_angstrom": 2.24, "film_atoms": 5, "film_atoms_near_the_least": 3, "near_means_within_angstrom": 0.35}, "Cu–Ru": {"least_angstrom": 2.78, "mean_angstrom": 3.03, "film_atoms": 5, "film_atoms_near_the_least": 3, "near_means_within_angstrom": 0.35}, "Pd–O": {"least_angstrom": 2.09, "mean_angstrom": 2.5, "film_atoms": 5, "film_atoms_near_the_least": 2, "near_means_within_angstrom": 0.35}, "Pd–Ru": {"least_angstrom": 2.72, "mean_angstrom": 3.03, "film_atoms": 5, "film_atoms_near_the_least": 3, "near_means_within_angstrom": 0.35}}, "in_the_top_angstrom_of_a_cell_of_the_bare_face": "1 O", "area_angstrom2": 58.8, "film_principal_strains": [0.0075, -0.0614], "angle_as_laid_between_film_shortest_in_plane_bond_and_face_shortest_repeat_degrees": 30.2, "k_mesh": [4, 3, 1], "crystals": ["RuO₂ is indexed in P42/mnm, with a = 4.467 Å, c = 3.104 Å, as DFT relaxed it. It started from the Crystallography Open Database's entry 9007541, which PET-MAD relaxed first.", "CuPd is indexed in Pm-3m, with a = 2.966 Å, as DFT relaxed it. It started from the Crystallography Open Database's entry 9008813, which PET-MAD relaxed first."], "structure_relaxed_by_PET_MAD": {"cell_angstrom": [[-6.317, 3.104, 0.0], [-6.317, -6.208, 0.0], [0.0, 0.0, 27.794]], "elements": ["O", "O", "O", "Ru", "Ru", "Ru", "Ru", "Ru", "Ru", "O", "O", "O", "O", "O", "O", "O", "O", "O", "O", "O", "O", "Ru", "Ru", "Ru", "Ru", "Ru", "Ru", "O", "O", "O", "O", "O", "O", "O", "O", "O", "O", "O", "O", "Ru", "Ru", "Ru", "Ru", "Ru", "Ru", "O", "O", "O", "O", "O", "O", "O", "O", "O", "Pd", "Pd", "Pd", "Pd", "Pd", "Cu", "Cu", "Cu", "Cu", "Cu", "Pd", "Pd", "Pd", "Pd", "Pd", "Cu", "Cu", "Cu", "Cu", "Cu", "Pd", "Pd", "Pd", "Pd", "Pd", "Cu", "Cu", "Cu", "Cu", "Cu", "Pd", "Pd", "Pd", "Pd", "Pd", "Cu", "Cu", "Cu", "Cu", "Cu"], "positions_angstrom": [[-9.477, -3.105, 5.5], [-3.16, -0.001, 5.5], [-9.477, -0.001, 5.5], [-6.318, -3.105, 6.749], [-6.318, 3.102, 6.749], [-6.318, -0.002, 6.749], [-9.477, -1.553, 6.582], [-3.16, 1.551, 6.582], [-3.16, -1.553, 6.582], [-5.114, -4.657, 6.62], [-5.114, 1.55, 6.62], [-5.114, -1.553, 6.62], [-7.522, -1.554, 6.62], [-7.522, -4.658, 6.62], [-7.522, 1.55, 6.62], [-9.477, -3.104, 7.896], [-3.159, -0.001, 7.896], [-3.159, -3.104, 7.896], [-6.317, -3.104, 8.608], [-6.317, 3.104, 8.608], [-6.317, -0.0, 8.608], [-9.476, -3.104, 9.824], [-3.159, -0.0, 9.824], [-3.159, -3.104, 9.824], [-6.317, -1.552, 9.824], [-6.317, -4.656, 9.824], [-6.317, 1.552, 9.824], [-8.246, -1.552, 9.824], [-8.246, -4.656, 9.824], [-1.929, -1.552, 9.824], [-10.705, -1.552, 9.824], [-4.388, 1.552, 9.824], [-4.388, -1.552, 9.824], [-6.32, -3.105, 11.07], [0.005, -0.004, 11.081], [-6.305, 0.006, 11.073], [-9.465, -3.132, 11.763], [-3.151, 0.014, 11.773], [-3.167, -3.094, 11.732], [-6.308, -3.108, 13.02], [0.004, -0.012, 13.02], [-6.309, -0.006, 13.018], [-9.473, -1.545, 12.931], [-3.134, 1.547, 13.014], [-3.166, -1.558, 12.958], [-5.094, -4.669, 13.012], [-5.086, 1.548, 13.143], [-5.102, -1.549, 13.014], [-7.531, -1.538, 13.004], [-7.518, -4.667, 13.04], [-7.537, 1.533, 13.072], [-9.314, -3.023, 14.227], [-3.177, -0.061, 14.249], [-9.578, -0.011, 14.176], [-10.297, -2.494, 16.014], [-14.016, -4.263, 15.862], [-11.55, 0.051, 15.748], [-15.273, -1.819, 16.052], [-19.144, -3.68, 15.759], [-15.315, -6.471, 15.93], [-12.762, -2.139, 15.658], [-16.642, -3.93, 15.87], [-14.036, 0.304, 15.503], [-11.557, -4.619, 15.679], [-8.258, -1.471, 17.99], [-12.067, -3.304, 17.977], [-15.862, -5.157, 18.041], [-13.313, -0.81, 17.892], [-17.146, -2.67, 18.032], [-10.796, -1.103, 18.038], [-14.562, -3.014, 18.097], [-18.359, -4.854, 17.962], [-15.827, -0.517, 18.126], [-13.329, -5.491, 17.983], [-10.364, -2.48, 20.197], [-14.155, -4.342, 20.197], [-11.628, 0.004, 20.197], [-15.418, -1.859, 20.197], [-19.209, -3.721, 20.197], [-15.418, -6.514, 20.197], [-12.891, -2.169, 20.197], [-16.682, -4.032, 20.197], [-14.155, 0.314, 20.197], [-11.628, -4.652, 20.197], [-8.469, -1.548, 22.294], [-12.26, -3.411, 22.294], [-16.05, -5.273, 22.294], [-13.523, -0.928, 22.294], [-17.314, -2.79, 22.294], [-10.996, -1.238, 22.294], [-14.786, -3.1, 22.294], [-18.577, -4.963, 22.294], [-16.05, -0.617, 22.294], [-13.523, -5.583, 22.294]]}, "structure_relaxed_by_DFT": {"cell_angstrom": [[-6.317, 3.104, 0.0], [-6.317, -6.208, 0.0], [0.0, 0.0, 27.794]], "elements": ["O", "O", "O", "Ru", "Ru", "Ru", "Ru", "Ru", "Ru", "O", "O", "O", "O", "O", "O", "O", "O", "O", "O", "O", "O", "Ru", "Ru", "Ru", "Ru", "Ru", "Ru", "O", "O", "O", "O", "O", "O", "O", "O", "O", "O", "O", "O", "Ru", "Ru", "Ru", "Ru", "Ru", "Ru", "O", "O", "O", "O", "O", "O", "O", "O", "O", "Pd", "Pd", "Pd", "Pd", "Pd", "Cu", "Cu", "Cu", "Cu", "Cu", "Pd", "Pd", "Pd", "Pd", "Pd", "Cu", "Cu", "Cu", "Cu", "Cu", "Pd", "Pd", "Pd", "Pd", "Pd", "Cu", "Cu", "Cu", "Cu", "Cu", "Pd", "Pd", "Pd", "Pd", "Pd", "Cu", "Cu", "Cu", "Cu", "Cu"], "positions_angstrom": [[-9.477, -3.105, 5.5], [-3.16, -0.001, 5.5], [-9.477, -0.001, 5.5], [-6.318, -3.105, 6.749], [-6.318, 3.102, 6.749], [-6.318, -0.002, 6.749], [-9.477, -1.553, 6.582], [-3.16, 1.551, 6.582], [-3.16, -1.553, 6.582], [-5.114, -4.657, 6.62], [-5.114, 1.55, 6.62], [-5.114, -1.553, 6.62], [-7.522, -1.554, 6.62], [-7.522, -4.658, 6.62], [-7.522, 1.55, 6.62], [-9.477, -3.104, 7.896], [-3.159, -0.001, 7.896], [-3.159, -3.104, 7.896], [-6.317, -3.104, 8.608], [-6.317, 3.104, 8.608], [-6.317, -0.0, 8.608], [-9.476, -3.104, 9.824], [-3.159, 0.0, 9.824], [-3.159, -3.104, 9.824], [-6.317, -1.552, 9.824], [-6.317, -4.656, 9.824], [-6.317, 1.552, 9.824], [-8.246, -1.552, 9.824], [-8.246, -4.656, 9.824], [-1.929, -1.552, 9.824], [-10.705, -1.552, 9.824], [-4.388, 1.552, 9.824], [-4.388, -1.552, 9.824], [-6.32, -3.105, 11.056], [0.002, -0.004, 11.073], [-6.315, 0.002, 11.064], [-9.466, -3.13, 11.732], [-3.161, 0.016, 11.739], [-3.168, -3.094, 11.708], [-6.314, -3.105, 13.008], [-0.001, -0.009, 13.016], [-6.318, -0.004, 13.012], [-9.482, -1.546, 12.913], [-3.132, 1.553, 12.976], [-3.177, -1.558, 12.933], [-5.091, -4.671, 12.991], [-5.085, 1.55, 13.152], [-5.098, -1.549, 12.978], [-7.546, -1.542, 12.986], [-7.527, -4.662, 13.019], [-7.551, 1.539, 13.074], [-9.331, -3.038, 14.174], [-3.173, -0.049, 14.196], [-9.588, -0.004, 14.143], [-10.299, -2.473, 15.936], [-14.004, -4.262, 15.75], [-11.543, 0.067, 15.65], [-15.273, -1.822, 15.964], [-19.131, -3.668, 15.671], [-15.291, -6.469, 15.864], [-12.766, -2.117, 15.606], [-16.628, -3.925, 15.782], [-14.046, 0.32, 15.493], [-11.536, -4.609, 15.626], [-8.305, -1.49, 17.902], [-12.107, -3.33, 17.88], [-15.91, -5.176, 17.942], [-13.355, -0.833, 17.808], [-17.194, -2.7, 17.929], [-10.853, -1.123, 17.946], [-14.605, -3.043, 17.99], [-18.414, -4.883, 17.87], [-15.879, -0.546, 18.031], [-13.38, -5.507, 17.887], [-10.351, -2.474, 20.096], [-14.141, -4.336, 20.096], [-11.614, 0.009, 20.096], [-15.405, -1.853, 20.096], [-19.195, -3.715, 20.096], [-15.405, -6.509, 20.096], [-12.878, -2.164, 20.096], [-16.668, -4.026, 20.096], [-14.141, 0.319, 20.096], [-11.614, -4.647, 20.096], [-8.456, -1.543, 22.193], [-12.246, -3.405, 22.193], [-16.036, -5.267, 22.193], [-13.51, -0.922, 22.193], [-17.3, -2.784, 22.193], [-10.983, -1.232, 22.193], [-14.773, -3.095, 22.193], [-18.563, -4.957, 22.193], [-16.036, -0.612, 22.193], [-13.51, -5.578, 22.193]]}, "notes_on_the_results": {"known_limit": "The work to part is the strained film's, while the metal's surface energy is the unstrained one. The contact angle, the cap on the work of adhesion and any interface energy therefore mix the two, and may be biased where the strain changes the film's area by over 5%, as it does in this cell. The size of that bias wasn't calculated. There is no Hubbard U, and no spin unless the metal is a magnet, so the oxide's metal ions at the cut face may be poorly described. "}, "run_times": ["search of a film's placings with PET-MAD (94 atoms): 81 s on 16 vCPUs (AMD EPYC).", "r²SCAN+rVV10 relaxation of a slab, 5 runs (40 to 94 atoms): 25 to 138 s each on 16 vCPUs (AMD EPYC)."]}